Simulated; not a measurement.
{"material": "YPt₃ on Si(110)", "family": "metallic compounds on silicon and germanium", "design": {"semiconductor": "Si", "face": "(110)", "contact": "YPt3"}, "name": "YPt₃ on Si(110)", "semiconductor": "Si", "semiconductor_face": "(110)", "contact": "YPt3", "contact_structure": "relaxed from COD 1537937", "contact_space_group": "Pm-3m", "spin": "none, so any magnetic order is left out", "terminating_element": null, "segregated_element": null, "method": "Periodic cells of alternating semiconductor and contact, each with two interfaces and its own orientation of the contact, which takes the strain. The learned potential PET-MAD chose each cell's endings and arrangement. Our DFT code then relaxed all but the semiconductor's middle in r²SCAN (PAW, 480 eV). A barrier joins r²SCAN's Fermi level to the bulk's HSE06 band edges through the electrostatic potential in that middle, with spin–orbit coupling in the valence edge. It and the interface energy are means of the cell's two interfaces. The interface energy is against the bulk semiconductor and the strained contact, whose strain energy is the learned potential's, at the chemical potentials given, which are in the middle of any range that is left free, and against the pure element for any added atoms. That with no reservoir has each cell at the potentials that favour it least, of those that the two crystals allow. A relaxation has settled once its forces are under 0.12 eV/Å and the next step promises under 0.03 eV, or once they are under 0.35 eV/Å and two steps have gained under 0.03 eV.", "check_against_measurements": {"summary": "This method failed its comparison with measurements on such contacts. Against published barriers of 12 compound contacts on Si and Ge, half of them sputtered nitrides and most with one reading, it was 0.30 eV off (root mean square). The difference between two contacts was 0.36 eV off, which is worse than the 0.26 eV of predicting none, and had the right sign in only 7 of 18 pairs that differ by 0.2 eV or more. Three of the nitrides, including the worst miss, had an amorphous layer at the interface, which the calculation lacks, but it fails without them too. SiGe and interface energies are unchecked. So these values are this method's, and aren't known to be a real contact's.", "properties": {}}, "notes": ["every interface is clean and at 0 K; the search lets the outer 3 to 4 Å of each crystal mix, which for a reactive metal can take up most or all of the contact, as that may be only 11 Å thick", "the search is short and can miss the lowest arrangement, and the barriers have no image lowering or band bending", "the k-mesh is shifted to leave out the zone's centre, so states at a band's very edge aren't sampled; a negative barrier means that the Fermi level lies in the band, and its size is rough", "VASP supplied the band edges' small steps from the k-mesh to the true extrema, and the spin–orbit shift"], "caution": "Some of these results are doubtful; see the notes after them.", "electron_barrier_eV": 0.65, "hole_barrier_eV": 0.47, "hse06_band_gap_eV": 1.12, "interface_energy_J_per_m2": -0.83, "interface_energy_with_no_reservoir_J_per_m2": -0.24, "values_are": "means over the cells", "cells_without_a_result": 0, "barrier_standard_error_eV": 0.1, "barrier_standard_error_is": "from the 0.14 eV by which such a contact's cells usually scatter", "chemical_potentials_against_the_elements_eV": {"Si": 0.0, "Y": -2.14, "Pt": -0.71}, "cells": [{"contact_face": "(100)", "contact_strains_percent": [5.0, -1.0], "area_angstrom2": 104.6, "formula": "Pt67Si136Y18", "electron_barrier_eV": 0.71, "hole_barrier_eV": 0.4, "interface_energy_J_per_m2": -0.76, "k_mesh": [4, 2, 1], "largest_force_eV_per_angstrom": 0.111, "relaxation_settled": true, "thickest_mixed_layer_angstrom": 3.0, "contact_atoms": 85, "contact_atoms_over_3.6_angstrom_from_the_semiconductors": 37, "structure_from_the_learned_potential": {"lattice_angstrom": [[-7.693, 5.44, 0.0], [-3.846, -10.879, 0.0], [-1.672, -0.165, 39.859]], "species": ["Pt", "Pt", "Pt", "Pt", "Pt", "Y", "Pt", "Y", "Y", "Y", "Y", "Y", "Si", "Si", "Si", "Pt", "Si", "Pt", "Si", "Pt", "Pt", "Pt", "Pt", "Si", "Pt", "Pt", "Pt", "Pt", "Si", "Pt", "Si", "Si", "Si", "Pt", "Pt", "Si", "Si", "Si", "Si", "Si", "Si", "Si", "Si", "Si", "Si", "Si", "Si", "Si", "Si", "Si", "Si", "Si", "Si", "Si", "Si", "Si", "Si", "Si", "Si", "Si", "Si", "Si", "Si", "Si", "Si", "Si", "Si", "Si", "Si", "Si", "Si", "Si", "Si", "Si", "Si", "Si", "Si", "Si", "Si", "Si", "Si", "Si", "Si", "Si", "Si", "Si", "Si", "Si", "Si", "Si", "Si", "Si", "Si", "Si", "Si", "Si", "Si", "Si", "Si", "Si", "Si", "Si", "Si", "Si", "Si", "Si", "Si", "Si", "Si", "Si", "Si", "Si", "Si", "Si", "Si", "Si", "Si", "Si", "Si", "Si", "Si", "Si", "Si", "Si", "Si", "Si", "Si", "Si", "Si", "Si", "Si", "Si", "Si", "Si", "Si", "Si", "Si", "Si", "Si", "Si", "Si", "Si", "Si", "Si", "Si", "Si", "Si", "Si", "Si", "Si", "Pt", "Si", "Si", "Si", "Si", "Si", "Pt", "Pt", "Pt", "Pt", "Pt", "Pt", "Pt", "Pt", "Pt", "Pt", "Pt", "Si", "Si", "Si", "Si", "Si", "Si", "Y", "Y", "Y", "Y", "Y", "Y", "Pt", "Pt", "Pt", "Pt", "Pt", "Pt", "Pt", "Pt", "Pt", "Pt", "Pt", "Pt", "Pt", "Pt", "Pt", "Pt", "Pt", "Pt", "Pt", "Pt", "Pt", "Pt", "Pt", "Pt", "Y", "Y", "Y", "Y", "Y", "Y", "Pt", "Pt", "Pt", "Pt", "Pt", "Pt", "Pt", "Pt", "Pt", "Pt", "Pt", "Pt"], "cartesian_positions_angstrom": [[-8.642, 2.624, -15.811], [-4.741, -4.646, -15.654], [-10.514, -2.809, -15.568], [-6.686, -1.075, -15.501], [-2.874, 0.878, -15.437], [-7.663, 5.306, -15.414], [-8.584, -6.434, -15.372], [-5.749, 1.683, -15.314], [-5.717, -7.253, -15.317], [-7.602, -3.765, -15.282], [-3.802, -1.979, -15.286], [-9.58, -0.057, -15.211], [-1.13, -2.664, -13.547], [-4.56, -4.829, -13.397], [-10.071, -2.859, -13.335], [-4.578, -9.017, -13.289], [-6.863, -1.582, -13.238], [-2.252, -0.473, -13.214], [-8.226, -5.903, -13.049], [-6.293, 3.529, -13.016], [-4.95, -0.233, -13.069], [-3.586, 2.494, -13.061], [-7.506, 0.784, -12.752], [-0.095, -0.242, -12.28], [-8.065, -3.42, -12.252], [-2.513, -4.339, -12.35], [-5.234, -2.985, -11.944], [-6.15, -5.87, -11.843], [-5.45, 1.715, -11.788], [-3.483, -6.911, -11.508], [-8.727, -0.975, -11.509], [-5.696, -8.169, -11.383], [-3.592, -1.39, -11.387], [-1.331, -2.145, -11.13], [-9.776, -5.259, -10.867], [-9.83, -3.063, -10.215], [-7.612, -5.492, -9.848], [-5.731, -4.017, -9.809], [-0.262, -0.41, -9.726], [-3.774, -5.355, -9.675], [-1.852, -3.889, -9.571], [-5.755, 1.209, -9.548], [-7.784, -0.004, -9.539], [-1.91, 1.308, -9.497], [-3.812, -0.073, -9.451], [-9.633, -2.637, -7.822], [-7.664, -6.782, -7.809], [-5.775, -2.74, -7.754], [-5.742, 2.722, -7.73], [-3.83, -6.701, -7.706], [-5.719, -8.116, -7.673], [-7.692, 4.028, -7.632], [-7.683, -1.371, -7.66], [-1.922, -2.742, -7.548], [-3.838, -1.418, -7.572], [-5.789, -4.075, -5.798], [-5.754, 1.378, -5.779], [-1.922, -4.13, -5.702], [-5.754, -9.505, -5.767], [-9.609, -4.056, -5.866], [-3.842, 0.02, -5.735], [-7.7, -5.453, -5.828], [0.02, 0.018, -5.773], [-3.866, -5.427, -5.745], [-7.67, -0.002, -5.751], [-3.846, -1.36, -3.846], [-7.693, -6.8, -3.846], [-7.693, 4.08, -3.846], [-3.846, -6.8, -3.846], [-7.693, -1.36, -3.846], [-5.77, -8.159, -3.846], [-5.77, -2.72, -3.846], [-9.616, -2.72, -3.846], [-1.923, -2.72, -3.846], [-5.77, 2.72, -3.846], [-5.77, -9.519, -1.923], [-5.77, -4.08, -1.923], [-9.616, -4.08, -1.923], [-1.923, -4.08, -1.923], [-5.77, 1.36, -1.923], [-3.846, -5.44, -1.923], [-3.846, 0.0, -1.923], [-7.693, 0.0, -1.923], [0.0, 0.0, -1.923], [-7.693, -5.44, -1.923], [-3.846, -6.8, 0.0], [-3.846, -1.36, 0.0], [-7.693, -1.36, 0.0], [-7.693, 4.08, 0.0], [-7.693, -6.8, 0.0], [-1.923, -2.72, 0.0], [-5.77, -8.159, 0.0], [-5.77, 2.72, 0.0], [-9.616, -2.72, 0.0], [-5.77, -2.72, 0.0], [-1.923, -4.08, 1.923], [-5.77, -9.519, 1.923], [-5.77, 1.36, 1.923], [-9.616, -4.08, 1.923], [-5.77, -4.08, 1.923], [0.0, 0.0, 1.923], [-3.846, -5.44, 1.923], [-7.693, -5.44, 1.923], [-7.693, 0.0, 1.923], [-3.846, 0.0, 1.923], [-7.693, 4.08, 3.846], [-3.846, -6.8, 3.846], [-7.693, -6.8, 3.846], [-7.693, -1.36, 3.846], [-3.846, -1.36, 3.846], [-9.616, -2.72, 3.846], [-1.923, -2.72, 3.846], [-5.77, -2.72, 3.846], [-5.77, 2.72, 3.846], [-5.77, -8.159, 3.846], [-9.62, -4.053, 5.835], [-1.931, -4.109, 5.739], [-5.757, -4.106, 5.748], [-5.778, 1.344, 5.739], [-5.776, -9.485, 5.818], [-7.701, -0.024, 5.773], [-0.008, 0.033, 5.743], [-3.844, 0.014, 5.747], [-7.699, -5.431, 5.779], [-3.845, -5.484, 5.821], [-5.779, 2.747, 7.61], [-1.938, -2.718, 7.614], [-7.707, 4.078, 7.613], [-3.856, -1.371, 7.636], [-7.688, -1.391, 7.699], [-5.77, -2.746, 7.649], [-7.71, -6.787, 7.713], [-3.846, -6.815, 7.819], [-5.784, -8.145, 7.806], [-9.614, -2.731, 7.846], [-1.888, -4.162, 9.451], [-5.787, 1.348, 9.463], [-11.541, -5.43, 9.5], [-3.858, 0.03, 9.513], [-5.775, -4.125, 9.553], [-7.653, -0.044, 9.605], [-7.738, -5.42, 9.638], [-5.76, -9.548, 9.73], [-3.831, -5.446, 9.762], [-9.66, -4.071, 9.847], [-1.957, -2.71, 11.262], [-3.906, -1.414, 11.341], [-5.954, -2.66, 11.342], [-7.711, 4.08, 11.383], [-5.863, 2.626, 11.406], [-7.553, -0.965, 11.693], [-7.884, -6.555, 11.688], [-5.729, -9.147, 12.134], [-3.826, -5.938, 12.145], [-9.776, -3.76, 12.341], [-8.998, 0.695, 12.717], [-4.099, 2.301, 13.06], [-5.811, -6.892, 13.036], [-5.034, -4.198, 13.14], [-3.951, -10.543, 13.13], [-2.826, -0.219, 13.213], [-7.629, -3.222, 13.3], [-6.652, 1.312, 13.406], [-9.834, -1.534, 13.408], [-5.305, -1.441, 13.54], [-1.27, -2.522, 13.623], [-8.911, -5.705, 13.681], [-4.09, -8.256, 14.142], [-3.48, -2.845, 14.291], [-6.717, 3.625, 14.262], [-7.572, -0.898, 14.322], [-6.729, -5.059, 14.52], [-4.634, 0.576, 14.62], [-3.63, -5.701, 16.015], [-1.595, -0.282, 16.085], [-7.371, -7.602, 16.182], [-9.3, -3.824, 16.115], [-7.432, 1.545, 16.313], [-5.536, -2.101, 16.428], [-2.651, -2.996, 16.434], [-8.395, -1.126, 16.458], [-4.459, -8.439, 16.409], [-6.377, 4.282, 16.436], [-6.449, -4.849, 16.733], [-4.498, 0.624, 16.851], [-2.422, 1.526, 18.346], [-8.362, 3.399, 18.295], [-6.575, -0.264, 18.416], [-4.414, -3.948, 18.372], [-10.283, -2.057, 18.289], [-8.451, -5.694, 18.367], [-11.223, -4.798, 18.32], [-5.554, 2.525, 18.418], [-3.411, -1.24, 18.436], [-9.367, 0.656, 18.36], [-7.52, -2.965, 18.398], [-5.377, -6.69, 18.38], [-4.496, -8.452, 20.436], [-6.434, 4.269, 20.416], [-4.524, 0.644, 20.315], [-2.579, -2.983, 20.478], [-8.367, -1.178, 20.43], [-6.436, -4.811, 20.339], [-1.592, -0.268, 20.452], [-7.415, 1.555, 20.423], [-5.485, -2.086, 20.366], [-3.513, -5.746, 20.413], [-9.365, -3.88, 20.409], [-7.39, -7.527, 20.372], [-2.642, 1.584, 22.457], [-8.238, 3.356, 22.456], [-6.422, -0.278, 22.484], [-4.553, -3.922, 22.37], [-10.277, -2.085, 22.51], [-8.408, -5.714, 22.437], [-11.192, -4.831, 22.471], [-5.457, 2.456, 22.462], [-3.668, -1.073, 22.399], [-9.275, 0.576, 22.438], [-7.401, -2.997, 22.399], [-5.454, -6.632, 22.387]]}, "structure_relaxed_in_r2scan": {"lattice_angstrom": [[-7.693, 5.44, 0.0], [-3.846, -10.879, 0.0], [-1.706, -0.172, 39.798]], "species": ["Pt", "Pt", "Pt", "Pt", "Pt", "Y", "Pt", "Y", "Y", "Y", "Y", "Y", "Si", "Si", "Si", "Pt", "Si", "Pt", "Si", "Pt", "Pt", "Pt", "Pt", "Si", "Pt", "Pt", "Pt", "Pt", "Si", "Pt", "Si", "Si", "Si", "Pt", "Pt", "Si", "Si", "Si", "Si", "Si", "Si", "Si", "Si", "Si", "Si", "Si", "Si", "Si", "Si", "Si", "Si", "Si", "Si", "Si", "Si", "Si", "Si", "Si", "Si", "Si", "Si", "Si", "Si", "Si", "Si", "Si", "Si", "Si", "Si", "Si", "Si", "Si", "Si", "Si", "Si", "Si", "Si", "Si", "Si", "Si", "Si", "Si", "Si", "Si", "Si", "Si", "Si", "Si", "Si", "Si", "Si", "Si", "Si", "Si", "Si", "Si", "Si", "Si", "Si", "Si", "Si", "Si", "Si", "Si", "Si", "Si", "Si", "Si", "Si", "Si", "Si", "Si", "Si", "Si", "Si", "Si", "Si", "Si", "Si", "Si", "Si", "Si", "Si", "Si", "Si", "Si", "Si", "Si", "Si", "Si", "Si", "Si", "Si", "Si", "Si", "Si", "Si", "Si", "Si", "Si", "Si", "Si", "Si", "Si", "Si", "Si", "Si", "Si", "Si", "Si", "Pt", "Si", "Si", "Si", "Si", "Si", "Pt", "Pt", "Pt", "Pt", "Pt", "Pt", "Pt", "Pt", "Pt", "Pt", "Pt", "Si", "Si", "Si", "Si", "Si", "Si", "Y", "Y", "Y", "Y", "Y", "Y", "Pt", "Pt", "Pt", "Pt", "Pt", "Pt", "Pt", "Pt", "Pt", "Pt", "Pt", "Pt", "Pt", "Pt", "Pt", "Pt", "Pt", "Pt", "Pt", "Pt", "Pt", "Pt", "Pt", "Pt", "Y", "Y", "Y", "Y", "Y", "Y", "Pt", "Pt", "Pt", "Pt", "Pt", "Pt", "Pt", "Pt", "Pt", "Pt", "Pt", "Pt"], "cartesian_positions_angstrom": [[-8.607, 2.651, -15.768], [-4.717, -4.632, -15.563], [-10.49, -2.791, -15.557], [-6.651, -1.042, -15.462], [-2.82, 0.881, -15.375], [-7.604, 5.318, -15.414], [-8.528, -6.438, -15.384], [-5.679, 1.698, -15.34], [-5.691, -7.256, -15.328], [-7.556, -3.745, -15.285], [-3.775, -1.952, -15.314], [-9.565, -0.052, -15.2], [-1.088, -2.698, -13.507], [-4.559, -4.816, -13.31], [-10.073, -2.903, -13.335], [-4.583, -9.027, -13.295], [-6.836, -1.577, -13.214], [-2.236, -0.515, -13.182], [-8.233, -5.88, -13.09], [-6.277, 3.543, -13.041], [-4.923, -0.211, -13.14], [-3.595, 2.542, -13.088], [-7.455, 0.783, -12.8], [-0.102, -0.291, -12.265], [-8.076, -3.412, -12.244], [-2.468, -4.424, -12.307], [-5.264, -2.995, -11.899], [-6.206, -5.886, -11.839], [-5.45, 1.715, -11.811], [-3.514, -6.956, -11.504], [-8.714, -0.966, -11.558], [-5.696, -8.168, -11.387], [-3.642, -1.366, -11.391], [-1.43, -2.164, -11.122], [-9.767, -5.265, -10.857], [-9.89, -3.087, -10.182], [-7.606, -5.542, -9.813], [-5.743, -4.059, -9.783], [-0.302, -0.4, -9.732], [-3.768, -5.367, -9.666], [-1.86, -3.903, -9.544], [-5.785, 1.23, -9.561], [-7.801, -0.007, -9.555], [-1.934, 1.31, -9.512], [-3.842, -0.052, -9.456], [-9.645, -2.646, -7.801], [-7.684, -6.806, -7.783], [-5.787, -2.731, -7.76], [-5.764, 2.711, -7.722], [-3.844, -6.713, -7.704], [-5.732, -8.133, -7.673], [-7.7, 4.041, -7.629], [-7.698, -1.363, -7.667], [-1.932, -2.732, -7.543], [-3.849, -1.405, -7.579], [-5.795, -4.077, -5.804], [-5.767, 1.375, -5.776], [-1.927, -4.128, -5.701], [-5.762, -9.513, -5.761], [-9.614, -4.059, -5.852], [-3.854, 0.022, -5.734], [-7.707, -5.452, -5.823], [0.018, 0.018, -5.767], [-3.872, -5.427, -5.75], [-7.677, -0.004, -5.752], [-3.846, -1.36, -3.846], [-7.693, -6.8, -3.846], [-7.693, 4.08, -3.846], [-3.846, -6.8, -3.846], [-7.693, -1.36, -3.846], [-5.77, -8.159, -3.846], [-5.77, -2.72, -3.846], [-9.616, -2.72, -3.846], [-1.923, -2.72, -3.846], [-5.77, 2.72, -3.846], [-5.77, -9.519, -1.923], [-5.77, -4.08, -1.923], [-9.616, -4.08, -1.923], [-1.923, -4.08, -1.923], [-5.77, 1.36, -1.923], [-3.846, -5.44, -1.923], [-3.846, 0.0, -1.923], [-7.693, 0.0, -1.923], [0.0, 0.0, -1.923], [-7.693, -5.44, -1.923], [-3.846, -6.8, 0.0], [-3.846, -1.36, 0.0], [-7.693, -1.36, 0.0], [-7.693, 4.08, 0.0], [-7.693, -6.8, 0.0], [-1.923, -2.72, 0.0], [-5.77, -8.159, 0.0], [-5.77, 2.72, 0.0], [-9.616, -2.72, 0.0], [-5.77, -2.72, 0.0], [-1.923, -4.08, 1.923], [-5.77, -9.519, 1.923], [-5.77, 1.36, 1.923], [-9.616, -4.08, 1.923], [-5.77, -4.08, 1.923], [0.0, 0.0, 1.923], [-3.846, -5.44, 1.923], [-7.693, -5.44, 1.923], [-7.693, 0.0, 1.923], [-3.846, 0.0, 1.923], [-7.693, 4.08, 3.846], [-3.846, -6.8, 3.846], [-7.693, -6.8, 3.846], [-7.693, -1.36, 3.846], [-3.846, -1.36, 3.846], [-9.616, -2.72, 3.846], [-1.923, -2.72, 3.846], [-5.77, -2.72, 3.846], [-5.77, 2.72, 3.846], [-5.77, -8.159, 3.846], [-9.621, -4.063, 5.829], [-1.93, -4.106, 5.745], [-5.756, -4.109, 5.747], [-5.777, 1.345, 5.74], [-5.774, -9.489, 5.816], [-7.7, -0.019, 5.766], [-0.008, 0.025, 5.752], [-3.842, 0.014, 5.748], [-7.696, -5.435, 5.781], [-3.841, -5.48, 5.816], [-5.775, 2.742, 7.618], [-1.932, -2.717, 7.63], [-7.701, 4.077, 7.636], [-3.85, -1.377, 7.633], [-7.695, -1.401, 7.671], [-5.769, -2.739, 7.642], [-7.7, -6.799, 7.71], [-3.842, -6.818, 7.805], [-5.771, -8.154, 7.806], [-9.616, -2.743, 7.833], [-1.887, -4.177, 9.46], [-5.782, 1.324, 9.454], [-11.53, -5.43, 9.534], [-3.851, 0.027, 9.506], [-5.768, -4.108, 9.55], [-7.66, -0.066, 9.57], [-7.72, -5.426, 9.626], [-5.759, -9.541, 9.74], [-3.84, -5.446, 9.745], [-9.642, -4.062, 9.847], [-1.947, -2.699, 11.26], [-3.895, -1.414, 11.326], [-5.924, -2.655, 11.354], [-7.706, 4.048, 11.403], [-5.836, 2.608, 11.374], [-7.547, -0.963, 11.674], [-7.885, -6.602, 11.65], [-5.775, -9.132, 12.147], [-3.886, -5.904, 12.13], [-9.77, -3.746, 12.33], [-8.96, 0.688, 12.755], [-4.148, 2.3, 13.074], [-5.838, -6.864, 13.045], [-5.023, -4.132, 13.178], [-3.946, -10.557, 13.181], [-2.819, -0.25, 13.192], [-7.623, -3.203, 13.29], [-6.646, 1.271, 13.478], [-9.858, -1.53, 13.332], [-5.363, -1.355, 13.582], [-1.253, -2.528, 13.615], [-8.894, -5.697, 13.622], [-4.099, -8.25, 14.1], [-3.466, -2.762, 14.312], [-6.655, 3.607, 14.256], [-7.652, -0.966, 14.355], [-6.734, -5.024, 14.555], [-4.549, 0.601, 14.669], [-3.606, -5.692, 16.023], [-1.586, -0.273, 16.125], [-7.398, -7.573, 16.212], [-9.312, -3.822, 16.128], [-7.468, 1.549, 16.32], [-5.555, -2.101, 16.443], [-2.653, -2.978, 16.428], [-8.407, -1.123, 16.489], [-4.467, -8.424, 16.363], [-6.414, 4.285, 16.422], [-6.452, -4.843, 16.762], [-4.502, 0.632, 16.896], [-2.405, 1.534, 18.321], [-8.371, 3.4, 18.302], [-6.579, -0.255, 18.405], [-4.405, -3.955, 18.358], [-10.294, -2.052, 18.279], [-8.476, -5.674, 18.334], [-11.223, -4.774, 18.309], [-5.584, 2.548, 18.381], [-3.397, -1.253, 18.414], [-9.381, 0.669, 18.37], [-7.536, -2.962, 18.397], [-5.348, -6.695, 18.347], [-4.503, -8.444, 20.45], [-6.44, 4.28, 20.395], [-4.521, 0.646, 20.265], [-2.576, -2.978, 20.49], [-8.374, -1.172, 20.421], [-6.44, -4.798, 20.319], [-1.598, -0.26, 20.435], [-7.414, 1.558, 20.404], [-5.479, -2.085, 20.341], [-3.527, -5.739, 20.415], [-9.365, -3.869, 20.401], [-7.387, -7.516, 20.323], [-2.657, 1.586, 22.428], [-8.241, 3.346, 22.423], [-6.414, -0.268, 22.442], [-4.557, -3.922, 22.382], [-10.278, -2.068, 22.499], [-8.373, -5.707, 22.394], [-11.178, -4.821, 22.447], [-5.437, 2.449, 22.406], [-3.678, -1.067, 22.378], [-9.275, 0.583, 22.425], [-7.391, -2.983, 22.385], [-5.491, -6.606, 22.382]]}}, {"contact_face": "(100)", "contact_strains_percent": [-0.4, -6.1], "area_angstrom2": 62.8, "formula": "Pt41Si80Y12", "electron_barrier_eV": 0.59, "hole_barrier_eV": 0.53, "interface_energy_J_per_m2": -0.89, "rough_electron_barriers_at_the_semiconductors_upper_and_lower_faces_from_the_field_in_its_middle_eV": [0.43, 0.75], "k_mesh": [6, 2, 1], "largest_force_eV_per_angstrom": 0.092, "relaxation_settled": true, "thickest_mixed_layer_angstrom": 2.1, "contact_atoms": 53, "contact_atoms_over_3.6_angstrom_from_the_semiconductors": 24, "structure_from_the_learned_potential": {"lattice_angstrom": [[0.0, 5.44, 0.0], [-11.539, 0.0, 0.0], [2.294, -1.741, 39.361]], "species": ["Pt", "Pt", "Pt", "Pt", "Y", "Y", "Y", "Y", "Si", "Si", "Si", "Si", "Pt", "Pt", "Pt", "Pt", "Pt", "Pt", "Pt", "Si", "Si", "Si", "Si", "Si", "Si", "Si", "Si", "Si", "Si", "Si", "Si", "Si", "Si", "Si", "Si", "Si", "Si", "Si", "Si", "Si", "Si", "Si", "Si", "Si", "Si", "Si", "Si", "Si", "Si", "Si", "Si", "Si", "Si", "Si", "Si", "Si", "Si", "Si", "Si", "Si", "Si", "Si", "Si", "Si", "Si", "Si", "Si", "Si", "Si", "Si", "Si", "Si", "Si", "Si", "Si", "Si", "Si", "Si", "Si", "Si", "Si", "Si", "Si", "Si", "Si", "Si", "Si", "Si", "Si", "Si", "Pt", "Pt", "Pt", "Pt", "Pt", "Pt", "Si", "Si", "Si", "Si", "Si", "Y", "Y", "Y", "Y", "Pt", "Pt", "Pt", "Pt", "Pt", "Pt", "Pt", "Pt", "Pt", "Pt", "Pt", "Pt", "Pt", "Pt", "Pt", "Pt", "Y", "Y", "Y", "Y", "Pt", "Pt", "Pt", "Pt", "Pt", "Pt", "Pt", "Pt"], "cartesian_positions_angstrom": [[-2.926, 3.595, -15.884], [-5.852, 0.855, -15.81], [-8.622, 3.564, -15.73], [-0.14, 0.842, -15.733], [-0.022, 3.568, -15.341], [-8.737, 0.852, -15.292], [-2.997, 0.876, -15.316], [-5.78, 3.58, -15.264], [-2.865, 3.594, -13.652], [-5.793, 0.904, -13.546], [-0.44, 0.92, -13.415], [-8.373, 3.591, -13.401], [-9.905, 5.377, -12.654], [-10.462, 2.692, -12.643], [-4.122, 2.104, -12.406], [-2.464, 5.394, -12.246], [-7.124, 5.18, -11.984], [-1.54, 2.556, -11.929], [-6.675, 2.52, -11.838], [-4.766, 4.383, -11.728], [-0.257, 4.431, -11.535], [-8.749, 1.645, -11.453], [-1.897, 1.449, -9.785], [-3.902, 0.083, -9.753], [-5.836, 1.499, -9.722], [-7.586, 5.375, -9.533], [-0.012, 0.051, -9.474], [-9.54, 1.237, -9.341], [-3.846, 4.14, -7.779], [-1.967, 2.724, -7.766], [-5.716, 2.728, -7.711], [-0.028, 4.046, -7.65], [-7.637, 4.03, -7.644], [-9.6, 2.76, -7.605], [-1.941, 1.382, -5.802], [-9.617, 1.341, -5.74], [-5.74, 1.366, -5.784], [-0.024, 0.005, -5.759], [-7.671, 0.01, -5.767], [-3.835, -0.008, -5.793], [0.0, 4.08, -3.846], [-7.693, 4.08, -3.846], [-3.846, 4.08, -3.846], [-9.616, 2.72, -3.846], [-5.77, 2.72, -3.846], [-1.923, 2.72, -3.846], [-9.616, 1.36, -1.923], [-5.77, 1.36, -1.923], [-1.923, 1.36, -1.923], [-7.693, 0.0, -1.923], [-3.846, 0.0, -1.923], [0.0, 0.0, -1.923], [-7.693, 4.08, 0.0], [-3.846, 4.08, 0.0], [0.0, 4.08, 0.0], [-5.77, 2.72, 0.0], [-1.923, 2.72, 0.0], [-9.616, 2.72, 0.0], [-5.77, 1.36, 1.923], [-1.923, 1.36, 1.923], [-9.616, 1.36, 1.923], [-3.846, 0.0, 1.923], [0.0, 0.0, 1.923], [-7.693, 0.0, 1.923], [-3.846, 4.08, 3.846], [0.0, 4.08, 3.846], [-7.693, 4.08, 3.846], [-1.923, 2.72, 3.846], [-9.616, 2.72, 3.846], [-5.77, 2.72, 3.846], [-1.911, 1.326, 5.738], [-9.602, 1.387, 5.819], [-5.808, 1.341, 5.74], [0.032, 0.004, 5.766], [-7.713, -0.032, 5.817], [-3.866, 0.028, 5.743], [-1.963, 2.754, 7.579], [-3.865, 4.063, 7.603], [-5.758, 2.688, 7.644], [-11.558, 4.08, 7.686], [-9.617, 2.72, 7.801], [-7.685, 4.068, 7.8], [-5.667, 1.286, 9.538], [-11.583, 0.076, 9.553], [-1.639, 1.818, 9.658], [-9.603, 1.374, 9.788], [-7.609, 0.003, 9.778], [-4.066, 4.977, 9.74], [-5.109, 3.173, 10.983], [-0.625, 3.406, 11.081], [-2.168, -0.031, 11.1], [-10.076, 2.526, 11.938], [-7.018, 4.287, 11.924], [-2.763, 2.718, 11.956], [-4.788, 0.864, 12.052], [-11.027, 5.268, 12.047], [-8.325, 0.906, 12.111], [-0.708, 1.648, 13.053], [-6.531, 2.165, 13.097], [-3.518, 4.62, 13.138], [-9.149, 4.322, 13.25], [-3.601, 1.886, 14.857], [-6.38, 4.716, 14.891], [-0.551, 4.475, 14.881], [-9.389, 1.74, 14.987], [-0.717, 1.767, 15.378], [-6.481, 1.98, 15.414], [-3.475, 4.603, 15.415], [-9.235, 4.473, 15.527], [-4.988, 0.53, 17.311], [-2.09, 3.189, 17.324], [-10.754, 0.435, 17.344], [-7.837, 3.204, 17.446], [-7.829, 0.495, 17.362], [-4.964, 3.25, 17.326], [-2.09, 0.473, 17.353], [-10.775, 3.146, 17.348], [-6.415, 1.86, 19.53], [-3.531, 4.573, 19.475], [-0.652, 1.822, 19.484], [-9.292, 4.543, 19.52], [-6.406, 4.582, 19.522], [-3.542, 1.852, 19.474], [-0.652, 4.54, 19.486], [-9.294, 1.816, 19.517], [-4.962, 0.487, 21.645], [-2.112, 3.202, 21.627], [-10.741, 0.461, 21.624], [-7.844, 3.195, 21.722], [-7.853, 0.472, 21.722], [-4.975, 3.196, 21.644], [-2.107, 0.481, 21.624], [-10.729, 3.198, 21.611]]}, "structure_relaxed_in_r2scan": {"lattice_angstrom": [[0.0, 5.44, 0.0], [-11.539, 0.0, 0.0], [2.296, -1.718, 39.366]], "species": ["Pt", "Pt", "Pt", "Pt", "Y", "Y", "Y", "Y", "Si", "Si", "Si", "Si", "Pt", "Pt", "Pt", "Pt", "Pt", "Pt", "Pt", "Si", "Si", "Si", "Si", "Si", "Si", "Si", "Si", "Si", "Si", "Si", "Si", "Si", "Si", "Si", "Si", "Si", "Si", "Si", "Si", "Si", "Si", "Si", "Si", "Si", "Si", "Si", "Si", "Si", "Si", "Si", "Si", "Si", "Si", "Si", "Si", "Si", "Si", "Si", "Si", "Si", "Si", "Si", "Si", "Si", "Si", "Si", "Si", "Si", "Si", "Si", "Si", "Si", "Si", "Si", "Si", "Si", "Si", "Si", "Si", "Si", "Si", "Si", "Si", "Si", "Si", "Si", "Si", "Si", "Si", "Si", "Pt", "Pt", "Pt", "Pt", "Pt", "Pt", "Si", "Si", "Si", "Si", "Si", "Y", "Y", "Y", "Y", "Pt", "Pt", "Pt", "Pt", "Pt", "Pt", "Pt", "Pt", "Pt", "Pt", "Pt", "Pt", "Pt", "Pt", "Pt", "Pt", "Y", "Y", "Y", "Y", "Pt", "Pt", "Pt", "Pt", "Pt", "Pt", "Pt", "Pt"], "cartesian_positions_angstrom": [[-2.942, 3.568, -15.864], [-5.84, 0.86, -15.775], [-8.652, 3.557, -15.704], [-0.129, 0.832, -15.704], [-0.037, 3.557, -15.347], [-8.724, 0.844, -15.278], [-2.984, 0.842, -15.287], [-5.816, 3.581, -15.244], [-2.867, 3.55, -13.642], [-5.777, 0.934, -13.514], [-0.456, 0.935, -13.393], [-8.416, 3.618, -13.386], [-9.932, 5.392, -12.642], [-10.477, 2.697, -12.63], [-4.108, 2.091, -12.355], [-2.508, 5.364, -12.25], [-7.15, 5.191, -12.03], [-1.541, 2.536, -11.913], [-6.644, 2.536, -11.813], [-4.795, 4.364, -11.688], [-0.289, 4.437, -11.541], [-8.746, 1.667, -11.478], [-1.912, 1.458, -9.78], [-3.91, 0.063, -9.738], [-5.827, 1.488, -9.702], [-7.574, 5.372, -9.547], [-0.008, 0.06, -9.484], [-9.535, 1.237, -9.355], [-3.84, 4.142, -7.764], [-1.966, 2.714, -7.76], [-5.713, 2.728, -7.701], [-0.028, 4.048, -7.662], [-7.636, 4.032, -7.653], [-9.596, 2.756, -7.612], [-1.935, 1.381, -5.797], [-9.614, 1.342, -5.746], [-5.736, 1.36, -5.78], [-0.018, 0.004, -5.764], [-7.669, 0.012, -5.772], [-3.828, -0.005, -5.786], [0.0, 4.08, -3.846], [-7.693, 4.08, -3.846], [-3.846, 4.08, -3.846], [-9.616, 2.72, -3.846], [-5.77, 2.72, -3.846], [-1.923, 2.72, -3.846], [-9.616, 1.36, -1.923], [-5.77, 1.36, -1.923], [-1.923, 1.36, -1.923], [-7.693, 0.0, -1.923], [-3.846, 0.0, -1.923], [0.0, 0.0, -1.923], [-7.693, 4.08, 0.0], [-3.846, 4.08, 0.0], [0.0, 4.08, 0.0], [-5.77, 2.72, 0.0], [-1.923, 2.72, 0.0], [-9.616, 2.72, 0.0], [-5.77, 1.36, 1.923], [-1.923, 1.36, 1.923], [-9.616, 1.36, 1.923], [-3.846, 0.0, 1.923], [0.0, 0.0, 1.923], [-7.693, 0.0, 1.923], [-3.846, 4.08, 3.846], [0.0, 4.08, 3.846], [-7.693, 4.08, 3.846], [-1.923, 2.72, 3.846], [-9.616, 2.72, 3.846], [-5.77, 2.72, 3.846], [-1.907, 1.324, 5.734], [-9.6, 1.384, 5.821], [-5.806, 1.342, 5.741], [0.032, -0.001, 5.773], [-7.71, -0.033, 5.82], [-3.862, 0.032, 5.733], [-1.971, 2.733, 7.586], [-3.852, 4.071, 7.592], [-5.747, 2.698, 7.645], [-11.562, 4.071, 7.698], [-9.617, 2.726, 7.797], [-7.676, 4.066, 7.799], [-5.66, 1.295, 9.536], [-11.573, 0.085, 9.544], [-1.608, 1.79, 9.652], [-9.597, 1.366, 9.754], [-7.612, 0.027, 9.747], [-4.042, 5.01, 9.72], [-5.085, 3.219, 10.995], [-0.62, 3.416, 11.062], [-2.167, -0.021, 11.152], [-10.065, 2.514, 11.93], [-7.027, 4.275, 11.921], [-2.751, 2.752, 11.961], [-4.782, 0.885, 12.006], [-10.978, 5.257, 12.022], [-8.332, 0.888, 12.053], [-0.697, 1.641, 13.035], [-6.533, 2.133, 13.085], [-3.518, 4.652, 13.143], [-9.141, 4.292, 13.241], [-3.589, 1.88, 14.856], [-6.396, 4.707, 14.902], [-0.572, 4.481, 14.868], [-9.391, 1.77, 15.04], [-0.715, 1.768, 15.34], [-6.467, 1.972, 15.383], [-3.495, 4.597, 15.397], [-9.254, 4.503, 15.506], [-4.991, 0.532, 17.294], [-2.087, 3.185, 17.305], [-10.77, 0.446, 17.343], [-7.835, 3.216, 17.419], [-7.827, 0.503, 17.352], [-4.96, 3.249, 17.317], [-2.093, 0.472, 17.332], [-10.798, 3.158, 17.337], [-6.421, 1.855, 19.529], [-3.535, 4.566, 19.487], [-0.659, 1.826, 19.509], [-9.294, 4.557, 19.512], [-6.404, 4.58, 19.53], [-3.547, 1.847, 19.477], [-0.659, 4.546, 19.498], [-9.299, 1.834, 19.518], [-4.972, 0.49, 21.674], [-2.123, 3.207, 21.652], [-10.74, 0.465, 21.652], [-7.844, 3.206, 21.728], [-7.859, 0.479, 21.734], [-4.976, 3.205, 21.677], [-2.117, 0.482, 21.647], [-10.725, 3.199, 21.643]]}}], "notes_on_the_results": {"notes": ["in all of its cells the two crystals have mixed, so the interface isn't abrupt: the barrier there is that of the mixed layer found, and not of the contact's own crystal and face, and the interface energy includes the heat of that reaction, as far as this thin cell and short search let it go", "the search could add or remove atoms at the chemical potentials given, as if from a reservoir, and the interface energy includes what that gained; had the two crystals been their only source, with pure elements left over, the same cells would give −0.24 J/m², or less if those elements reacted in turn"]}, "run_times": ["structure search with the learned potential PET-MAD, 4 runs (95 to 221 atoms): 527 to 949 s each on 16 vCPUs (AMD EPYC).", "r²SCAN relaxation in our DFT code, 2 runs (133 to 221 atoms): 267 to 498 s each on 16 vCPUs (Intel Xeon).", "r²SCAN single point in our DFT code (221 atoms): 440 s on 60 vCPUs (Intel Xeon).", "r²SCAN single point in our DFT code (133 atoms): 100 s on 16 vCPUs (AMD EPYC)."]}